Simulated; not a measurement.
{"material": "amorphous La₀.₉Hf₀.₁O₀.₉₄N₀.₄ on 4H-SiC", "family": "amorphous insulators on GaN and silicon carbide", "design": {"channel": "4H-SiC", "host": "La", "guest": "Hf", "share": 0.1, "nitrogen": 0.3}, "what": "one cell of amorphous La₀.₉Hf₀.₁O₀.₉₄N₀.₄", "formula": "Hf4La36N16O38", "method": "Quenched from the melt with the learned potential PET-MAD, which also gave the vibrations, and relaxed with its cell in r²SCAN (our DFT code). The gap with vibrations is from one snapshot, so its difference from the gap at rest is noisy. A gap is at Γ. It passes over one filled level for every 20 anions, and up to as many empty ones that are spread over fewer than ten atoms. The optical permittivity is from r²SCAN in VASP.", "check_against_measurements": {"summary": "Barriers for holes were compared with 18 photoemission values from three groups, mostly of simple oxides on GaN. A change of insulator within one group's values was 0.63 eV off, against 1.03 eV for predicting no change, but among the metal oxides alone it was hardly better than predicting no change. Barriers for electrons failed the same check (1.6 eV off, no better than no change), and oxynitrides, the interface's own dipole and the other properties are unchecked.", "properties": {"barrier for holes": {"bar": "missed, with an error in a change of 0.63 eV, where 0.5 was allowed and predicting no change gives 1.03", "least_change_taken_as_resolved": "0.65 eV"}}, "failed": {"barrier for electrons": "an error in a change of 1.63 eV, against a bar of 0.50 and 1.60 for predicting no change"}}, "known_limit": "Against 12 measured cases on GaN and SiC, ten of this method's conduction edges were within about 0.8 eV, as often high as low. MgO's was about 3 eV too low, and that of an oxide of Al and Ti 1.5 eV too high. So a change in the barrier for electrons between insulators was no better than predicting none.", "caveats": ["By our own rule, a cell is partly crystallised if its cations' strongest Bragg peak is over half a perfect crystal's. Glassy ones have 0.15 to 0.4 of it, and some lie between.", "The hybrid's gaps of these glasses can miss those of real films by about 2 eV either way. Silica's is 9.9 eV against a measured 8.9 (Afanas'ev and Stesmans, 2000), and MgO's barriers on GaN are 2.3 eV for holes and 0.1 for electrons, against a measured 1.2 and 2.8 (Supardan and colleagues, 2019)."], "quench_ps": 13.8, "partly_crystallised": false, "density_g_cm3": 6.191, "optical_permittivity_zz": 4.898, "gap_ev": {"r2scan": 2.047, "hse06": 2.756, "dielectric_dependent_pbe0": 3.162, "dielectric_dependent_pbe0_with_vibrations": 2.991}, "cations": {"Hf": {"anions_around": 4.75, "median_bond_angstrom": 2.051}, "La": {"anions_around": 5.722, "median_bond_angstrom": 2.47}}, "largest_force_left_ev_angstrom": 0.025, "structure_from_learned_potential": {"lattice_angstrom": [[12.031, 0.0, 0.0], [0.0, 12.031, 0.0], [0.0, 0.0, 12.031]], "sites_fractional": [["N", 0.1408, 0.388, 0.1637], ["La", 0.1517, 0.9582, 0.7986], ["La", 0.4646, 0.8383, 0.4841], ["O", 0.084, 0.9066, 0.1459], ["La", 0.8032, 0.9804, 0.7841], ["La", 0.3143, 0.6425, 0.782], ["N", 0.8136, 0.5374, 0.2342], ["N", 0.2812, 0.6284, 0.1243], ["O", 0.6142, 0.868, 0.3522], ["O", 0.4446, 0.8106, 0.6749], ["La", 0.684, 0.6487, 0.3928], ["O", 0.9774, 0.1857, 0.1649], ["La", 0.7172, 0.6136, 0.0932], ["O", 0.3584, 0.3199, 0.4003], ["La", 0.196, 0.7881, 0.033], ["La", 0.4876, 0.8578, 0.0022], ["La", 0.1516, 0.3399, 0.9531], ["N", 0.1734, 0.4962, 0.8286], ["La", 0.6741, 0.3775, 0.2948], ["N", 0.9581, 0.41, 0.9336], ["La", 0.0821, 0.2521, 0.3212], ["Hf", 0.6269, 0.1714, 0.5796], ["O", 0.4667, 0.6941, 0.8949], ["O", 0.3308, 0.9475, 0.8853], ["O", 0.8741, 0.3168, 0.3242], ["La", 0.0082, 0.5911, 0.875], ["O", 0.8044, 0.7751, 0.1332], ["O", 0.4863, 0.6426, 0.426], ["La", 0.7954, 0.3159, 0.8701], ["N", 0.6647, 0.0206, 0.6368], ["La", 0.2372, 0.959, 0.2859], ["N", 0.9209, 0.0981, 0.4496], ["N", 0.7297, 0.3271, 0.0676], ["O", 0.3072, 0.1445, 0.2089], ["N", 0.0841, 0.6232, 0.3165], ["O", 0.3163, 0.3429, 0.6422], ["O", 0.1582, 0.0962, 0.4072], ["O", 0.8084, 0.6191, 0.7664], ["La", 0.8276, 0.122, 0.2764], ["La", 0.8698, 0.2699, 0.521], ["La", 0.9566, 0.7823, 0.2516], ["Hf", 0.138, 0.5604, 0.1702], ["N", 0.7333, 0.4793, 0.476], ["O", 0.0442, 0.6482, 0.0613], ["O", 0.6114, 0.4032, 0.8566], ["La", 0.1707, 0.7047, 0.4642], ["O", 0.3161, 0.7949, 0.3683], ["La", 0.4306, 0.6773, 0.2323], ["La", 0.1438, 0.4405, 0.6372], ["O", 0.4691, 0.1698, 0.64], ["O", 0.3904, 0.019, 0.4352], ["O", 0.8195, 0.1275, 0.8982], ["O", 0.9759, 0.9362, 0.869], ["O", 0.0312, 0.6014, 0.5805], ["O", 0.0831, 0.8747, 0.4101], ["La", 0.9102, 0.3842, 0.1285], ["La", 0.4196, 0.482, 0.5184], ["O", 0.1574, 0.0469, 0.6294], ["N", 0.4953, 0.141, 0.8931], ["O", 0.7952, 0.0152, 0.1075], ["Hf", 0.0453, 0.0045, 0.5079], ["O", 0.1655, 0.7527, 0.836], ["O", 0.631, 0.8911, 0.8515], ["O", 0.2751, 0.5845, 0.5861], ["La", 0.8897, 0.72, 0.618], ["La", 0.9367, 0.5138, 0.4021], ["La", 0.5062, 0.0995, 0.2969], ["N", 0.7246, 0.2809, 0.6658], ["La", 0.9781, 0.0446, 0.0308], ["O", 0.5087, 0.5344, 0.679], ["N", 0.5687, 0.9986, 0.1381], ["O", 0.1537, 0.1236, 0.9347], ["La", 0.3398, 0.3365, 0.2115], ["N", 0.5591, 0.5155, 0.1966], ["La", 0.6536, 0.1317, 0.0261], ["N", 0.045, 0.3502, 0.4909], ["La", 0.5987, 0.7194, 0.7523], ["O", 0.5871, 0.7582, 0.1384], ["O", 0.6911, 0.7549, 0.5758], ["O", 0.3352, 0.888, 0.1239], ["O", 0.8678, 0.7146, 0.4264], ["La", 0.3361, 0.1041, 0.0126], ["La", 0.487, 0.0014, 0.7534], ["La", 0.6941, 0.4756, 0.6684], ["La", 0.7601, 0.9335, 0.4844], ["N", 0.664, 0.1735, 0.4108], ["Hf", 0.6925, 0.8904, 0.1931], ["O", 0.5264, 0.2592, 0.1832], ["O", 0.3493, 0.3162, 0.9924], ["O", 0.9295, 0.9155, 0.6133], ["La", 0.5407, 0.3991, 0.0389], ["La", 0.2989, 0.1755, 0.5279], ["O", 0.8226, 0.9258, 0.3034], ["La", 0.4508, 0.3055, 0.7913]]}, "structure_after_r2scan": {"lattice_angstrom": [[12.052, -0.281, -0.244], [-0.281, 11.945, -0.082], [-0.244, -0.082, 12.211]], "sites_fractional": [["N", 0.1562, 0.3979, 0.1593], ["La", 0.13, 0.9637, 0.792], ["La", 0.4712, 0.8489, 0.4804], ["O", 0.0738, 0.9071, 0.1495], ["La", 0.7909, 0.9794, 0.7824], ["La", 0.2921, 0.6642, 0.7832], ["N", 0.8121, 0.5475, 0.2404], ["N", 0.2787, 0.66, 0.1221], ["O", 0.6145, 0.8611, 0.347], ["O", 0.44, 0.8081, 0.6666], ["La", 0.6876, 0.6446, 0.4032], ["O", 0.9813, 0.1897, 0.1742], ["La", 0.7097, 0.6019, 0.0986], ["O", 0.322, 0.3324, 0.3986], ["La", 0.1797, 0.8031, 0.0315], ["La", 0.4738, 0.8507, 0.0042], ["La", 0.1541, 0.3448, 0.9563], ["N", 0.1694, 0.5015, 0.8322], ["La", 0.676, 0.3695, 0.2982], ["N", 0.959, 0.4014, 0.9446], ["La", 0.0963, 0.2721, 0.329], ["Hf", 0.6261, 0.1616, 0.5735], ["O", 0.4577, 0.6937, 0.883], ["O", 0.3216, 0.9417, 0.873], ["O", 0.8763, 0.3198, 0.3259], ["La", 0.0031, 0.5848, 0.8822], ["O", 0.7992, 0.7718, 0.1258], ["O", 0.4872, 0.6462, 0.4307], ["La", 0.7914, 0.3154, 0.8744], ["N", 0.6574, 0.0068, 0.6221], ["La", 0.2334, 0.9649, 0.2831], ["N", 0.9165, 0.0881, 0.459], ["N", 0.734, 0.3258, 0.0699], ["O", 0.3117, 0.1447, 0.2087], ["N", 0.0909, 0.6181, 0.3179], ["O", 0.3193, 0.345, 0.6442], ["O", 0.1556, 0.1043, 0.4032], ["O", 0.842, 0.5927, 0.7596], ["La", 0.8356, 0.1192, 0.2788], ["La", 0.8714, 0.2645, 0.522], ["La", 0.9512, 0.772, 0.2501], ["Hf", 0.1464, 0.5697, 0.1706], ["N", 0.7377, 0.477, 0.477], ["O", 0.0374, 0.6464, 0.0728], ["O", 0.619, 0.4107, 0.8629], ["La", 0.1786, 0.7106, 0.462], ["O", 0.3216, 0.8027, 0.3622], ["La", 0.4377, 0.6722, 0.2366], ["La", 0.1469, 0.4437, 0.6393], ["O", 0.4743, 0.1721, 0.6392], ["O", 0.3952, 0.0273, 0.4325], ["O", 0.8151, 0.1229, 0.9015], ["O", 0.9601, 0.9358, 0.8723], ["O", 0.0409, 0.6043, 0.5731], ["O", 0.0873, 0.8768, 0.4103], ["La", 0.9137, 0.3873, 0.1349], ["La", 0.4126, 0.4874, 0.5192], ["O", 0.1701, 0.0545, 0.6265], ["N", 0.4957, 0.1473, 0.8921], ["O", 0.7959, 0.0127, 0.1122], ["Hf", 0.0533, 0.0074, 0.5059], ["O", 0.1382, 0.7597, 0.8316], ["O", 0.6182, 0.8985, 0.8517], ["O", 0.278, 0.5908, 0.5907], ["La", 0.9082, 0.7203, 0.6268], ["La", 0.9384, 0.5159, 0.4077], ["La", 0.5074, 0.0877, 0.2861], ["N", 0.7281, 0.2708, 0.6652], ["La", 0.972, 0.0475, 0.0321], ["O", 0.5245, 0.5209, 0.6712], ["N", 0.5707, 0.987, 0.1318], ["O", 0.1464, 0.1153, 0.934], ["La", 0.3472, 0.3366, 0.2111], ["N", 0.5473, 0.5027, 0.201], ["La", 0.6546, 0.1224, 0.0236], ["N", 0.0454, 0.3519, 0.4958], ["La", 0.5829, 0.7173, 0.7442], ["O", 0.5816, 0.7493, 0.1326], ["O", 0.7079, 0.7464, 0.5924], ["O", 0.3217, 0.9196, 0.1103], ["O", 0.8727, 0.7193, 0.4352], ["La", 0.3327, 0.1033, 0.0091], ["La", 0.4765, 0.0014, 0.7562], ["La", 0.7069, 0.4713, 0.6643], ["La", 0.7739, 0.9249, 0.4841], ["N", 0.6631, 0.1748, 0.4071], ["Hf", 0.6935, 0.8829, 0.1895], ["O", 0.5321, 0.2466, 0.1803], ["O", 0.3482, 0.3136, 0.0002], ["O", 0.9566, 0.9171, 0.6214], ["La", 0.5414, 0.3843, 0.0369], ["La", 0.3032, 0.1773, 0.526], ["O", 0.8237, 0.9177, 0.3028], ["La", 0.4602, 0.3119, 0.781]]}, "run_times": ["r²SCAN and HSE06 on the channel's crystal in our DFT code (8 atoms): 8 s on 16 vCPUs (Intel Xeon).", "melt, quench and vibrations of the glass with PET-MAD, 6 runs (94 atoms): 1,644 to 1,760 s each on 4 vCPUs (AMD EPYC).", "r²SCAN relaxation of the glass in our DFT code, 6 runs (94 atoms): 402 to 1,306 s each on 16 vCPUs (AMD EPYC, Intel Xeon).", "levels of the glass in our DFT code, once with HSE06 and twice with dielectric-dependent PBE0, 6 runs (94 atoms): 404 to 981 s each on 16 vCPUs (AMD EPYC, Intel Xeon).", "melt and quench of the insulator on the channel with PET-MAD, 10 runs (270 atoms): 1,060 to 19,045 s each on 16 vCPUs (AMD EPYC).", "r²SCAN relaxation of the stack in our DFT code, 10 runs (366 atoms): 246 to 635 s each on 16 vCPUs (AMD EPYC, Intel Xeon)."]}